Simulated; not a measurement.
{"film": "amorphous SrTiO₃", "gas": "HCl", "bond": "Ti–O", "reaction": "Ti–O + HCl → Ti–Cl + H–O", "method": "Plane-wave PAW DFT in VASP 6.6.1, at Γ, in fixed periodic cells with one molecule and no spin. The learned potential PET-MAD, with D3(BJ), proposed paths from each bond's roomiest sides, chose the bonds that DFT repeats, and chose the optimiser's steps. r²SCAN+rVV10 converged every minimum and saddle on its own forces at 400 eV, and relaxed down both sides of each saddle. Vibrations, and the energies that an outcome or a doubt quotes, are also at those settings. The other energies are single points at those structures, at 600 eV and with harder PAW datasets for most non-metals, in r²SCAN+rVV10, r²SCAN, rev-vdW-DF2 and PBE0-D3(BJ), of which the last three may prefer other structures. The top and the products were also tried as a triplet and with opposed spins, in r²SCAN+rVV10.", "cells": "The film is modelled by 6 periodic cells, with no surface, which were chosen from 8 for a low energy and a wide gap. First the learned potential PET-MAD-S 1.6 quenched them from the melt at a median of about 60 K/ps, with springs to keep hot anions from pairing. r²SCAN, in an earlier build of our DFT code, then aged each by keeping whichever of over 100 local disturbances lowered it, and r²SCAN+rVV10 relaxed it to zero stress. This record uses 3 of them, with their atoms relaxed again in VASP.", "atoms_in_a_cell": {"O": 63, "Sr": 21, "Ti": 21}, "check_against_measurements": "These reactions missed our check against the literature, which is thin, and covers only H₂O and H₂ at Si–O, Ge–O, Si–Si and Si–N. With zero-point energies, r²SCAN+rVV10's lowest energies of reaction were 0.5 to 1.6 eV under four measured enthalpies, in silica, a sodium silicate and amorphous silicon, with one sign right. That mean error of 1.1 eV, or 530% of their size, misses both our first mark of 35% and the looser 0.3 eV that replaced it. Looking afterwards, we found each measured value between our lowest and typical ones, so these quickly made cells' most strained bonds are probably weaker than those that such measurements see. Only two of three measured orders were right, as H₂ came out harder to free from silicon than from its nitride. Two barriers met their mark of 25% on average, which says little: H₂'s release from silicon was 36% too high, and SiO₂'s typical barrier for H₂O matched a value that a model only extrapolates from the growth of cracks.", "known_errors": "In 14 such reactions of small molecules, all four functionals put the top too low against CCSD(T), by 0.16 to 0.23 eV on average (12 to 18%). So their agreement doesn't bound the error, and a rate may be 10³ to 10⁴ times too high at 25 °C, though tunnelling would raise the true one. Their energies of reaction were 0.03 to 0.05 eV off (4 to 8%). At 26 bonds in films, none of them a sulphide or selenide, our second DFT code agreed in r²SCAN+rVV10 to about 0.01 eV (1 to 2%). So did a 2×2×2 mesh, but for In₂O₃ and silicon's Si–Si, where it was 0.05 to 0.08 eV higher (3 to 13%). The search can miss the molecule's lowest pose near a bond, which leaves a barrier too low. The rest is by the learned potential. In a cell twice as wide, tops moved by 0.05 eV on average (3%) and products by 0.08 eV (13%), mostly down. The choice of random bonds leaves a typical value unsure by about 0.2 eV (11% of a top, and 27% of an energy of reaction), and a lowest value depends on these cells' few most strained bonds. The search is less sure in a film with a metal. In three of six such cases, twice the effort found a top or products 0.3 to 0.4 eV lower (about half the lowest values' mean size). It moved medians by up to 0.4 eV (45% of their mean size) for H₂O, and by up to 1.9 eV (160%) for HBr in Al₂O₃, so a large molecule's typical values in a dense film mean little.", "definitions": "The molecule H–Y splits across one of the film's bonds M–X, to give M–Y and X–H. Here M is Ti, X is O, and Y is the molecule's Cl. At a metal, Y usually ends among several cations, of which M is only one and needn't be the nearest, so a film's different bonds can give much the same products. Energies over the free gas include the strain of making room in a cell of fixed volume, which a surface would spare, and which can outweigh the bonds' own energies in a dense film or for a large molecule. The molecule reacts alone, inside the film. A second molecule, a surface, a charge or a radical can lower the barrier greatly. Other reactions, as where H goes to an atom that isn't bonded to M, weren't searched, and may be easier or end lower. These products too may lie lower once they have moved further apart. The top is the path's highest saddle, and the barrier counts from the lowest minimum found before it, which is usually the intact molecule near the bond or bound to M. Its way through the film to that minimum isn't included, and may be the slower step. The potential also proposed other forms of the molecule and of the products near the path's two ends, and the ways between those and the path weren't followed. The energy of reaction is that of the products' lowest form found. Where the film relaxed lower once the gas was taken away, energies count from that. Rates are for one bond, by harmonic transition-state theory, with no tunnelling or back reaction. Only the molecule, M, X and X's own H vibrate, none more softly than 60 cm⁻¹. A prefactor goes with the barrier as given, and so holds the zero-point term. The rate at 1 bar is the rate once there times the chance that a molecule is there, in equilibrium with an ideal gas, and free energies have each gas at 1 bar. The film needn't last at these temperatures.", "search": "The cells have 318 such bonds. The potential searched 24 at random, and 24 more whose tops or products were their cell's lowest in a quicker look at the rest. At the random ones it found the molecule falling apart once it was put there at 21, the molecule splitting at another bond first at 2 and products that didn't last at 1. Those counts aren't DFT's.", "summary_eV": {"the lowest top over the free gas": {"note": "Of the 6 bonds studied, the molecule falls apart with no barrier once it's put there at 6. The lowest start with no barrier lies about 0.5 eV over the free gas, in r²SCAN+rVV10."}, "the barrier at the bond with the lowest top": {"note": "Of the 6 bonds studied, the molecule falls apart with no barrier once it's put there at 6."}, "the lowest energy of reaction": {"r²SCAN+rVV10": -1.56, "r²SCAN": -1.19, "rev-vdW-DF2": -1.23, "PBE0-D3(BJ)": -1.62, "note": "M and X stay bonded. With the gas taken from the path's start, the film relaxes to a form 1.42 eV over its first, so energies over the bare film may be too high by as much."}, "a typical top over the free gas": {"note": "Of the 3 typical bonds studied, the molecule falls apart with no barrier once it's put there at 3."}, "a typical barrier": {"note": "None is given at a metal, where it would mostly measure dragging a bound molecule from another cation to a crowded bond."}, "a typical energy of reaction": {"r²SCAN+rVV10": 0.04, "r²SCAN": 0.4, "rev-vdW-DF2": 0.29, "PBE0-D3(BJ)": -0.05, "note": "It's over 3 bonds. M and X stay bonded at 2 of them. A doubt at one of them: With the gas taken from the path's start, the film relaxes to a form 0.73 eV over its first, so energies over the bare film may be too high by as much."}}, "methods_agree_on": {"the sign of the lowest energy of reaction": true, "the sign of a typical energy of reaction": false, "the order of their energies of reaction": false}, "bonds": [{"cell": 1, "atoms_M_and_X": [88, 27], "chosen_for": "being typical", "outcome": "Once put beside the bond, the molecule falls apart with no barrier. It was let go from a structure that the potential had relaxed with the molecule held together, which is no minimum, and which r²SCAN+rVV10 at 400 eV puts about 2.0 eV over the free gas. The products' lowest form is 0.57 eV under the path's own end. M and X are still bonded at the path's end, so any barrier to their parting isn't included.", "over_the_free_gas_and_the_bare_film_eV": {"products": {"r²SCAN+rVV10": -0.25, "r²SCAN": 0.1, "rev-vdW-DF2": 0.01, "PBE0-D3(BJ)": -0.36}}, "r²SCAN+rVV10": {"zero-point_energies_to_add_eV": {"products": 0.17}, "bare_film": {"M's_neighbours_Å": "O 1.78, O 1.84, O 1.90, O 2.01, O 2.12", "X's_neighbours_Å": "Ti 1.89, Ti 2.12, Sr 2.36, Sr 2.45", "angles_at_X_from_M_degrees": [97, 100, 134], "distances_Å": {"M–X": 2.12}, "Bader_charges": {"M": 2.23, "X": -1.32}, "gap_at_Γ_eV": {"r²SCAN+rVV10": 3.48, "PBE0-D3(BJ)": 5.5}}, "products": {"distances_Å": {"M–X": 2.84, "M–Y": 2.39, "Y–H": 3.43, "X–H": 0.98}, "Bader_charges": {"M": 2.2, "X": -1.35, "Y": -0.74, "H": 0.61}, "Y's_neighbours_Å": "Ti 2.39, Sr 2.74, Sr 2.84, Sr 2.93", "other_bonds_changed": {"made": {"O–Ti": 2, "Sr–Cl(Y)": 3}, "parted": {"O–Sr": 3}}, "gap_at_Γ_eV": {"r²SCAN+rVV10": 3.43, "PBE0-D3(BJ)": 5.44}}, "atoms_about_M_in_the_products_Å": "Ti(M) 0.00 0.00 0.00; O -1.24 -1.10 -0.49; O 0.15 1.21 -1.48; O -1.32 1.25 0.65; O 1.69 -0.95 -0.07; H(H) 1.60 1.65 -0.47; Cl(Y) 0.45 0.06 2.35; O(X) 2.28 1.68 0.23; Ti 0.99 0.53 -3.19; Ti 3.38 -0.04 0.23; O -0.17 3.52 0.34; Ti -0.32 3.26 -1.55; O 2.76 0.83 -2.29; Sr 1.82 -2.31 2.53; Sr 1.70 2.71 2.34; O 1.22 3.39 -2.57; Sr -1.02 0.84 4.65; Sr 3.52 3.08 -1.33; O -0.65 -1.63 4.55; O 1.33 1.71 4.61; O 4.88 1.27 0.72", "rates": {"25 °C": {"free_energy_of_reaction_eV": 0.37}, "400 °C": {"free_energy_of_reaction_eV": 0.98}, "900 °C": {"free_energy_of_reaction_eV": 1.76}}}}, {"cell": 1, "atoms_M_and_X": [103, 29], "chosen_for": "a low top", "outcome": "Once put beside the bond, the molecule falls apart with no barrier. It was let go from a structure that the potential had relaxed with the molecule held together, which is no minimum, and which r²SCAN+rVV10 at 400 eV puts about 0.5 eV over the free gas. M and X stay bonded in the products.", "over_the_free_gas_and_the_bare_film_eV": {"products": {"r²SCAN+rVV10": -1.37, "r²SCAN": -1.03, "rev-vdW-DF2": -1.1, "PBE0-D3(BJ)": -1.48}}, "r²SCAN+rVV10": {"zero-point_energies_to_add_eV": {"products": 0.16}, "bare_film": {"M's_neighbours_Å": "O 1.80, O 1.87, O 1.88, O 2.03, O 2.07", "X's_neighbours_Å": "Ti 1.80, Ti 2.06, Sr 2.94", "angles_at_X_from_M_degrees": [95, 143], "distances_Å": {"M–X": 1.8}, "Bader_charges": {"M": 2.25, "X": -1.2}, "gap_at_Γ_eV": {"r²SCAN+rVV10": 3.48, "PBE0-D3(BJ)": 5.5}}, "products": {"distances_Å": {"M–X": 2.1, "M–Y": 2.84, "Y–H": 2.57, "X–H": 0.98}, "Bader_charges": {"M": 2.25, "X": -1.37, "Y": -0.78, "H": 0.64}, "Y's_neighbours_Å": "Sr 2.73, Ti 2.84, Ti 2.87, Sr 3.01", "other_bonds_changed": {"made": {"O–Sr": 4, "Sr–Cl(Y)": 2}, "parted": {"O–Sr": 2, "O–Ti": 1}}, "gap_at_Γ_eV": {"r²SCAN+rVV10": 3.52, "PBE0-D3(BJ)": 5.52}}, "atoms_about_M_in_the_products_Å": "Ti(M) 0.00 0.00 0.00; O 1.36 -1.08 -0.18; O -0.66 -0.40 1.64; O 1.06 1.40 0.88; O -1.55 -1.20 -0.67; O(X) -0.24 0.65 -1.98; H(H) 0.01 1.59 -1.86; Cl(Y) -1.40 2.46 0.10; Ti -1.98 -0.54 -2.32; O 1.07 2.96 -1.49; O -0.90 -1.50 -3.37; O -3.16 0.91 -2.36; Sr 1.05 -0.56 -4.27; Ti 2.46 2.66 -2.63; Sr -4.03 2.19 -0.58; Ti 0.04 4.52 -1.29; O -0.66 5.25 0.31", "rates": {"25 °C": {"free_energy_of_reaction_eV": -0.77}, "400 °C": {"free_energy_of_reaction_eV": -0.17}, "900 °C": {"free_energy_of_reaction_eV": 0.6}}}}, {"cell": 2, "atoms_M_and_X": [87, 54], "chosen_for": "a low top", "outcome": "Once put beside the bond, the molecule falls apart with no barrier. It was let go from a structure that the potential had relaxed with the molecule held together, which is no minimum, and which r²SCAN+rVV10 at 400 eV puts about 0.5 eV over the free gas. M and X stay bonded in the products.", "over_the_free_gas_and_the_bare_film_eV": {"products": {"r²SCAN+rVV10": -0.93, "r²SCAN": -0.56, "rev-vdW-DF2": -0.68, "PBE0-D3(BJ)": -1.0}}, "r²SCAN+rVV10": {"zero-point_energies_to_add_eV": {"products": 0.16}, "bare_film": {"M's_neighbours_Å": "O 1.79, O 1.83, O 1.88, O 1.91, O 2.06", "X's_neighbours_Å": "Ti 1.79, Ti 1.93, Sr 3.01", "angles_at_X_from_M_degrees": [106, 157], "distances_Å": {"M–X": 1.79}, "Bader_charges": {"M": 2.21, "X": -1.16}, "gap_at_Γ_eV": {"r²SCAN+rVV10": 3.64, "PBE0-D3(BJ)": 5.65}}, "products": {"distances_Å": {"M–X": 2.03, "M–Y": 2.49, "Y–H": 2.39, "X–H": 0.99}, "Bader_charges": {"M": 2.23, "X": -1.31, "Y": -0.74, "H": 0.63}, "Y's_neighbours_Å": "Ti 2.49, Sr 2.86, Sr 2.93, Sr 3.01", "other_bonds_changed": {"made": {"O(X)–Sr": 1, "Sr–Cl(Y)": 3}}, "gap_at_Γ_eV": {"r²SCAN+rVV10": 3.53, "PBE0-D3(BJ)": 5.51}}, "atoms_about_M_in_the_products_Å": "Ti(M) 0.00 0.00 0.00; O -0.80 0.13 -1.61; O -0.21 1.76 0.57; O 1.89 0.32 -0.01; O(X) 0.09 -1.07 1.72; O 0.70 -1.79 -0.72; Cl(Y) -2.36 -0.18 0.78; H(H) -0.66 -0.83 2.32; Ti 1.36 2.65 -0.04; Ti 0.30 -2.97 0.99; Sr -2.29 -2.01 -1.42; Sr 2.57 0.23 2.37; O 2.32 -2.32 1.32; O -1.48 -3.23 0.70; O 0.85 -0.19 4.13; O -2.06 -0.82 3.68; O 0.37 -3.87 2.55; O -4.52 1.56 -0.14; O -4.50 -1.71 -0.40; O -3.77 1.68 2.65; Sr -2.04 -3.19 3.15; Ti -0.67 -0.43 5.04; Sr -5.14 -0.43 1.69", "rates": {"25 °C": {"free_energy_of_reaction_eV": -0.31}, "400 °C": {"free_energy_of_reaction_eV": 0.3}, "900 °C": {"free_energy_of_reaction_eV": 1.09}}}}, {"cell": 2, "atoms_M_and_X": [89, 44], "chosen_for": "being typical", "outcome": "Once put beside the bond, the molecule falls apart with no barrier. It was let go from a structure that the potential had relaxed with the molecule held together, which is no minimum, and which r²SCAN+rVV10 at 400 eV puts about 2.4 eV over the free gas. The products' lowest form is 0.35 eV under the path's own end. M and X stay bonded in the products.", "over_the_free_gas_and_the_bare_film_eV": {"products": {"r²SCAN+rVV10": 0.17, "r²SCAN": 0.56, "rev-vdW-DF2": 0.4, "PBE0-D3(BJ)": 0.18}}, "r²SCAN+rVV10": {"zero-point_energies_to_add_eV": {"products": 0.13}, "bare_film": {"M's_neighbours_Å": "O 1.74, O 1.83, O 1.93, O 1.97, O 2.08", "X's_neighbours_Å": "Ti 1.83, Ti 2.05, Sr 2.50, Sr 2.62", "angles_at_X_from_M_degrees": [90, 94, 129], "distances_Å": {"M–X": 1.83}, "Bader_charges": {"M": 2.18, "X": -1.27}, "gap_at_Γ_eV": {"r²SCAN+rVV10": 3.64, "PBE0-D3(BJ)": 5.65}}, "products": {"distances_Å": {"M–X": 2.11, "M–Y": 2.53, "Y–H": 3.71, "X–H": 1.04}, "Bader_charges": {"M": 2.22, "X": -1.39, "Y": -0.75, "H": 0.63}, "Y's_neighbours_Å": "Ti 2.53, Sr 2.71, Sr 2.96, Sr 2.99, Sr 3.49", "other_bonds_changed": {"made": {"O–Sr": 3, "O–Ti": 1, "Sr–Cl(Y)": 3}, "parted": {"O–Sr": 1, "O(X)–Sr": 1}}, "gap_at_Γ_eV": {"r²SCAN+rVV10": 3.51, "PBE0-D3(BJ)": 5.5}}, "atoms_about_M_in_the_products_Å": "Ti(M) 0.00 0.00 0.00; O 0.37 -1.71 -0.23; O 0.00 0.14 1.87; O 1.82 0.44 -0.19; O(X) -1.02 1.85 0.12; O 0.22 0.20 -2.12; H(H) -0.32 2.48 -0.30; Cl(Y) -2.26 -0.61 -0.95; Ti 2.02 -1.11 -1.53; Ti -0.94 1.75 2.25; O 0.64 3.47 -0.86; Sr -0.77 -3.02 -1.91; Sr 2.31 2.69 0.95; O 0.26 3.07 2.12; Sr -2.90 2.23 -1.46; Sr -3.86 -1.00 1.19; O -2.60 0.82 -3.51; O -4.10 -2.68 -0.71; Sr -1.10 4.80 0.68", "rates": {"25 °C": {"free_energy_of_reaction_eV": 0.75}, "400 °C": {"free_energy_of_reaction_eV": 1.36}, "900 °C": {"free_energy_of_reaction_eV": 2.16}}}}, {"cell": 3, "atoms_M_and_X": [90, 60], "chosen_for": "low products", "outcome": "Once put beside the bond, the molecule falls apart with no barrier. It was let go from a structure that the potential had relaxed with the molecule held together, which is no minimum, and which r²SCAN+rVV10 at 400 eV puts about 0.7 eV over the free gas. M and X stay bonded in the products.", "over_the_free_gas_and_the_bare_film_eV": {"products": {"r²SCAN+rVV10": -1.56, "r²SCAN": -1.19, "rev-vdW-DF2": -1.23, "PBE0-D3(BJ)": -1.62}}, "r²SCAN+rVV10": {"zero-point_energies_to_add_eV": {"products": 0.16}, "bare_film": {"M's_neighbours_Å": "O 1.78, O 1.79, O 1.80, O 1.87", "X's_neighbours_Å": "Ti 1.78, Sr 2.49, Sr 2.64, Sr 2.66", "angles_at_X_from_M_degrees": [91, 107, 148], "distances_Å": {"M–X": 1.78}, "Bader_charges": {"M": 2.14, "X": -1.29}, "gap_at_Γ_eV": {"r²SCAN+rVV10": 3.28, "PBE0-D3(BJ)": 5.25}}, "products": {"distances_Å": {"M–X": 1.94, "M–Y": 2.6, "Y–H": 2.53, "X–H": 0.98}, "Bader_charges": {"M": 2.15, "X": -1.34, "Y": -0.79, "H": 0.63}, "Y's_neighbours_Å": "Ti 2.60, Sr 2.83, Sr 3.05, Sr 3.09, Sr 3.29", "other_bonds_changed": {"made": {"O–Sr": 2, "O–Ti": 2, "Sr–Cl(Y)": 4}, "parted": {"O–Sr": 5, "O(X)–Sr": 1}}, "gap_at_Γ_eV": {"r²SCAN+rVV10": 3.37, "PBE0-D3(BJ)": 5.34}}, "atoms_about_M_in_the_products_Å": "Ti(M) 0.00 0.00 0.00; O -1.03 0.51 1.33; O -0.31 -1.77 -0.22; O 1.67 -0.32 0.64; O(X) 0.75 1.34 -1.18; H(H) 0.22 1.60 -1.96; Cl(Y) -1.93 0.28 -1.73; Ti 1.45 -2.26 0.94; Sr 3.24 0.28 -1.11; O 0.57 0.43 -4.02; Sr 2.08 3.37 -1.95; O -0.18 3.01 -3.33; Sr -4.22 -1.35 -1.43; Ti -0.17 1.93 -4.77", "rates": {"25 °C": {"free_energy_of_reaction_eV": -0.97}, "400 °C": {"free_energy_of_reaction_eV": -0.39}, "900 °C": {"free_energy_of_reaction_eV": 0.35}}}, "doubts": ["Some of these results are doubtful; see the notes after them."], "notes_on_the_results": {"doubts": ["With the gas taken from the path's start, the film relaxes to a form 1.42 eV over its first, so energies over the bare film may be too high by as much."]}}, {"cell": 3, "atoms_M_and_X": [102, 54], "chosen_for": "being typical", "outcome": "Once put beside the bond, the molecule falls apart with no barrier. It was let go from a structure that the potential had relaxed with the molecule held together, which is no minimum, and which r²SCAN+rVV10 at 400 eV puts about 2.0 eV over the free gas. M and X stay bonded in the products.", "over_the_free_gas_and_the_bare_film_eV": {"products": {"r²SCAN+rVV10": 0.2, "r²SCAN": 0.54, "rev-vdW-DF2": 0.47, "PBE0-D3(BJ)": 0.03}}, "r²SCAN+rVV10": {"zero-point_energies_to_add_eV": {"products": 0.16}, "bare_film": {"M's_neighbours_Å": "O 1.78, O 1.80, O 1.82, O 1.91", "X's_neighbours_Å": "Ti 1.80, Sr 2.53, Sr 2.64, Sr 2.70", "angles_at_X_from_M_degrees": [109, 114, 124], "distances_Å": {"M–X": 1.8}, "Bader_charges": {"M": 2.15, "X": -1.32}, "gap_at_Γ_eV": {"r²SCAN+rVV10": 3.28, "PBE0-D3(BJ)": 5.25}}, "products": {"distances_Å": {"M–X": 2.0, "M–Y": 2.63, "Y–H": 2.16, "X–H": 0.97}, "Bader_charges": {"M": 2.18, "X": -1.32, "Y": -0.76, "H": 0.57}, "Y's_neighbours_Å": "Ti 2.63, Sr 2.71, Sr 2.82, Sr 3.23", "other_bonds_changed": {"made": {"O–Ti": 1, "Sr–Cl(Y)": 3}, "parted": {"O–Sr": 2, "O(X)–Sr": 1}}, "gap_at_Γ_eV": {"r²SCAN+rVV10": 3.5, "PBE0-D3(BJ)": 5.49}}, "atoms_about_M_in_the_products_Å": "Ti(M) 0.00 0.00 0.00; O -1.74 -0.01 0.29; O 0.65 -1.61 0.44; O 0.67 1.14 1.33; O(X) 0.93 1.03 -1.44; H(H) 0.48 0.75 -2.25; Cl(Y) -1.03 -0.79 -2.28; O 3.32 0.69 0.32; Sr -2.71 -2.17 -0.49; Sr 3.19 0.06 -2.26; Sr 0.52 3.50 -1.86; Sr 0.07 -0.57 -4.75; O 1.87 1.09 -4.49; O -3.48 -0.30 -3.83", "rates": {"25 °C": {"free_energy_of_reaction_eV": 0.8}, "400 °C": {"free_energy_of_reaction_eV": 1.39}, "900 °C": {"free_energy_of_reaction_eV": 2.14}}}, "doubts": ["Some of these results are doubtful; see the notes after them."], "notes_on_the_results": {"doubts": ["With the gas taken from the path's start, the film relaxes to a form 0.73 eV over its first, so energies over the bare film may be too high by as much."]}}], "run_times": ["r²SCAN+rVV10 relaxation of the film alone, in VASP, 3 runs (105 atoms): 381 to 503 s each on 16 vCPUs (AMD EPYC, Intel Xeon).", "a search for the reaction's paths with the learned potential PET-MAD and D3(BJ), 3 runs (107 atoms): 4,491 to 6,122 s each on 8 vCPUs (AMD EPYC, Intel Xeon).", "r²SCAN+rVV10 search for the saddle and its two sides, in VASP, with the learned potential PET-MAD choosing the steps, 6 runs (107 atoms): 1,216 to 3,621 s each on 16 vCPUs (AMD EPYC, Intel Xeon).", "r²SCAN+rVV10 relaxation of the products, in VASP, with the learned potential PET-MAD choosing the steps, 6 runs (107 atoms): 427 to 1,273 s each on 16 vCPUs (AMD EPYC, Intel Xeon).", "single points in r²SCAN+rVV10, then rev-vdW-DF2, then r²SCAN, then PBE0-D3(BJ), in VASP, 10 runs (2 to 107 atoms): 176 to 7,477 s each on 16 vCPUs (AMD EPYC, Intel Xeon).", "r²SCAN+rVV10 vibrations of the reacting atoms, by finite differences, in VASP, 12 runs (105 to 107 atoms): 1,403 to 3,432 s each on 16 vCPUs (AMD EPYC, Intel Xeon).", "r²SCAN+rVV10 single points with no spin, opposed spins and as a triplet, in VASP, 6 runs (107 atoms): 1,486 to 2,907 s each on 16 vCPUs (AMD EPYC, Intel Xeon).", "r²SCAN+rVV10 relaxation of the film once the gas is taken out, in VASP, with the learned potential PET-MAD choosing the steps, 6 runs (105 atoms): 700 to 2,054 s each on 16 vCPUs (AMD EPYC, Intel Xeon).", "r²SCAN+rVV10 relaxation and vibrations of the free gas, in VASP (2 atoms): 303 s on 16 vCPUs (Intel Xeon)."]}